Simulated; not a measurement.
{"formula": "C14H10ClNO3S", "space_group": "P-1", "property": "Bader charges", "method": {"name": "r²SCAN+rVV10, with Bader's analysis of the density", "program": "our DFT code", "known_error": "In our tests on over 100 crystals, our DFT code's and VASP's mean charges of an element differed by 0.01 e in the median, and by about 0.3 e at most, in perchlorates, where our DFT code's match a calculation with all the electrons."}, "notes": ["Sites are numbered by element in the order of the structure's list, and are given only where an element's atoms differ by 0.05 e or more.", "A Bader charge is not an oxidation state: in a salt it's usually smaller, and in an alloy it also counts how the atoms share the space.", "Our own script averages the atoms' charges, and gives any maximum of the density on a bond between two like atoms of a non-metal or metalloid to those atoms.", "The remaining notes are on the crystal's structure and ground state.", "In a crystal of molecules, the gap in r²SCAN+rVV10 was typically 35 to 45% narrower than by G₀W₀ in our tests."], "structure": {"cell": {"a": 7.558, "b": 7.153, "c": 13.259, "alpha": 95.26, "beta": 103.65, "gamma": 113.84}, "sites": [["C", "2i", 0.008, 0.3273, 0.1194], ["C", "2i", 0.0526, 0.7558, 0.9888], ["C", "2i", 0.1256, 0.6301, 0.8367], ["C", "2i", 0.2196, 0.3811, 0.1867], ["C", "2i", 0.2417, 0.4495, 0.3793], ["C", "2i", 0.2426, 0.7934, 0.0533], ["C", "2i", 0.2484, 0.341, 0.4687], ["C", "2i", 0.2511, 0.4126, 0.57], ["C", "2i", 0.2526, 0.15, 0.4434], ["C", "2i", 0.2603, 0.2898, 0.6446], ["C", "2i", 0.2643, 0.0265, 0.5166], ["C", "2i", 0.2682, 0.1006, 0.6186], ["C", "2i", 0.3161, 0.6686, 0.8998], ["C", "2i", 0.3718, 0.7479, 0.0078], ["H", "2i", 0.0495, 0.2105, 0.9755], ["H", "2i", 0.0794, 0.562, 0.7529], ["H", "2i", 0.2483, 0.5616, 0.5896], ["H", "2i", 0.2599, 0.3396, 0.7241], ["H", "2i", 0.2896, 0.857, 0.1375], ["H", "2i", 0.2702, 0.8797, 0.4953], ["H", "2i", 0.2789, 0.01, 0.679], ["H", "2i", 0.3155, 0.5497, 0.2029], ["H", "2i", 0.2881, 0.3032, 0.1452], ["H", "2i", 0.4195, 0.6353, 0.8658], ["O", "2i", 0.0626, 0.9255, 0.2439], ["O", "2i", 0.2446, 0.6212, 0.381], ["O", "2i", 0.4345, 0.1144, 0.2989], ["N", "2i", 0.2294, 0.3238, 0.2901], ["S", "2i", 0.2446, 0.1004, 0.3096], ["Cl", "2i", 0.391, 0.2092, 0.9126]], "relaxed_in": "r²SCAN+rVV10", "starting_structure": "a measured one from the Crystallography Open Database"}, "values": {"mean_charges_e": {"C": 0.12, "H": 0.09, "O": -1.31, "N": -1.4, "S": 3.1, "Cl": -0.26}, "charges_of_unlike_sites_e": {"C1": -0.01, "C2": -0.02, "C3": -0.02, "C4": 0.35, "C5": 1.51, "C6": 0.01, "C7": -0.02, "C8": 0.0, "C9": -0.23, "C10": -0.01, "C11": 0.02, "C12": -0.01, "C13": 0.02, "C14": 0.03, "H1": 0.07, "H2": 0.06, "H3": 0.1, "H4": 0.09, "H5": 0.1, "H6": 0.14, "H7": 0.09, "H8": 0.09, "H9": 0.06, "H10": 0.06, "O1": -1.35, "O2": -1.21, "O3": -1.36}, "mean_basin_volumes_Å3": {"C": 10.2, "H": 6.4, "O": 18.9, "N": 11.2, "S": 5.9, "Cl": 29.2}}, "ground_state": {"method": "r²SCAN+rVV10", "program": "our DFT code", "energy_above_hull_meV_per_atom": 288, "magnetic_order": "none"}, "run_times": {"this_property": ["Our DFT code, r²SCAN+rVV10 single point with Bader charges (60 atoms, 80 k-points): 33 s on 16 vCPUs (AMD EPYC)."]}}